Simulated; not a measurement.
{"series": "Grain boundaries in Nb (bcc): the misorientation of the (310) twin, on other planes through [001]", "what_changes": "the plane's inclination to (310)", "about": "These values are gathered from the members' own records, and the series may have further members that aren't given here. A pair of members is compared in the methods that have both. The methods disagree on it if two put it in opposite orders, each by more than any stated margin, and it's otherwise too close to tell if one is within that margin. Signs are counted likewise. A percentage is null where the mean size is within the margin. Agreement between methods doesn't show that they're right.", "quantities": [{"quantity": "the boundary's energy, in J/m²", "methods_and_checks": ["DFT at 0 K in the DFT code, on the lowest form that a search with potentials found, but for any that was set aside. r²SCAN relaxed it, and PBEsol and RPBE are single points, scaled to their own bulk volumes. The parted faces keep the boundary's repeat, with no larger reconstruction, and may keep part of the boundary. This sort missed its lab check, of clean boundaries in metals. The median of three of our higher-energy boundaries stood for a polycrystal. The energies were measured hot, and ours are at 0 K. Works of separation are unchecked."], "members": [{"member": "0.0°, Σ5 (310)[001] symmetric tilt boundary", "r²SCAN": 1.189, "PBEsol": 1.245, "RPBE": 1.138}, {"member": "18.4°, Σ5 (430)/(100)[001] asymmetric tilt boundary", "note": "The grains are distorted even in their middles (an atom's neighbours lie up to 0.22 Å from their places), so the two boundaries interact. ", "r²SCAN": 1.269, "PBEsol": 1.34, "RPBE": 1.224}, {"member": "26.6°, Σ5 (110)/(7-10)[001] asymmetric tilt boundary", "note": "With all its atoms free, the cleaved cell's thin grains or its second boundary changed, and r²SCAN's work of separation was 3.39 J/m². So the half of it around that boundary was held, which can leave the work a few per cent high. The grains are distorted even in their middles (an atom's neighbours lie up to 0.17 Å from their places), so the two boundaries interact. ", "r²SCAN": 1.3, "PBEsol": 1.373, "RPBE": 1.246}, {"member": "45.0°, Σ5 (210)[001] symmetric tilt boundary", "r²SCAN": 1.2, "PBEsol": 1.29, "RPBE": 1.16}], "agreement": {"margin": 0.02, "all methods": {"on_each_member's_sign": {"agree": 4, "disagree": 0}, "on_each_pair's_order": {"agree": 5, "disagree": 0, "too_close_to_tell": 1}}, "PBEsol against r²SCAN": {"on_each_member's_sign": {"agree": 4, "disagree": 0}, "on_each_pair's_order": {"agree": 5, "disagree": 0, "too_close_to_tell": 1}, "mean_difference": 0.0725, "mean_absolute_difference_as_percent_of_the_mean_size": 5.8, "mean_absolute_difference_in_changes_between_members_as_percent_of_their_mean_size": 25.9}, "RPBE against r²SCAN": {"on_each_member's_sign": {"agree": 4, "disagree": 0}, "on_each_pair's_order": {"agree": 5, "disagree": 0, "too_close_to_tell": 1}, "mean_difference": -0.0475, "mean_absolute_difference_as_percent_of_the_mean_size": 3.8, "mean_absolute_difference_in_changes_between_members_as_percent_of_their_mean_size": 11.9}}}, {"quantity": "the work of separation, in J/m²", "methods_and_checks": ["DFT at 0 K in the DFT code, on the lowest form that a search with potentials found, but for any that was set aside. r²SCAN relaxed it, and PBEsol and RPBE are single points, scaled to their own bulk volumes. The parted faces keep the boundary's repeat, with no larger reconstruction, and may keep part of the boundary. This sort missed its lab check, of clean boundaries in metals. The median of three of our higher-energy boundaries stood for a polycrystal. The energies were measured hot, and ours are at 0 K. Works of separation are unchecked."], "members": [{"member": "0.0°, Σ5 (310)[001] symmetric tilt boundary", "r²SCAN": 3.65, "PBEsol": 3.91, "RPBE": 3.1}, {"member": "18.4°, Σ5 (430)/(100)[001] asymmetric tilt boundary", "note": "The grains are distorted even in their middles (an atom's neighbours lie up to 0.22 Å from their places), so the two boundaries interact. ", "r²SCAN": 3.56, "PBEsol": 3.79, "RPBE": 3.03}, {"member": "26.6°, Σ5 (110)/(7-10)[001] asymmetric tilt boundary", "note": "With all its atoms free, the cleaved cell's thin grains or its second boundary changed, and r²SCAN's work of separation was 3.39 J/m². So the half of it around that boundary was held, which can leave the work a few per cent high. The grains are distorted even in their middles (an atom's neighbours lie up to 0.17 Å from their places), so the two boundaries interact. ", "r²SCAN": 3.42, "PBEsol": 3.62, "RPBE": 2.9}, {"member": "45.0°, Σ5 (210)[001] symmetric tilt boundary", "r²SCAN": 3.57, "PBEsol": 3.78, "RPBE": 3.04}], "agreement": {"margin": 0.04, "all methods": {"on_each_member's_sign": {"agree": 4, "disagree": 0}, "on_each_pair's_order": {"agree": 5, "disagree": 0, "too_close_to_tell": 1}}, "PBEsol against r²SCAN": {"on_each_member's_sign": {"agree": 4, "disagree": 0}, "on_each_pair's_order": {"agree": 5, "disagree": 0, "too_close_to_tell": 1}, "mean_difference": 0.225, "mean_absolute_difference_as_percent_of_the_mean_size": 6.3, "mean_absolute_difference_in_changes_between_members_as_percent_of_their_mean_size": 28.6}, "RPBE against r²SCAN": {"on_each_member's_sign": {"agree": 4, "disagree": 0}, "on_each_pair's_order": {"agree": 5, "disagree": 0, "too_close_to_tell": 1}, "mean_difference": -0.532, "mean_absolute_difference_as_percent_of_the_mean_size": 15.0, "mean_absolute_difference_in_changes_between_members_as_percent_of_their_mean_size": 12.9}}}, {"quantity": "the excess volume, in Å³/Å²", "methods_and_checks": ["DFT at 0 K in the DFT code, on the lowest form that a search with potentials found, but for any that was set aside. r²SCAN relaxed it, and PBEsol and RPBE are single points, scaled to their own bulk volumes. The parted faces keep the boundary's repeat, with no larger reconstruction, and may keep part of the boundary. This sort missed its lab check, of clean boundaries in metals. The median of three of our higher-energy boundaries stood for a polycrystal. The energies were measured hot, and ours are at 0 K. Works of separation are unchecked."], "members": [{"member": "0.0°, Σ5 (310)[001] symmetric tilt boundary", "r²SCAN": 0.21}, {"member": "18.4°, Σ5 (430)/(100)[001] asymmetric tilt boundary", "note": "The grains are distorted even in their middles (an atom's neighbours lie up to 0.22 Å from their places), so the two boundaries interact. ", "r²SCAN": 0.2}, {"member": "26.6°, Σ5 (110)/(7-10)[001] asymmetric tilt boundary", "note": "With all its atoms free, the cleaved cell's thin grains or its second boundary changed, and r²SCAN's work of separation was 3.39 J/m². So the half of it around that boundary was held, which can leave the work a few per cent high. The grains are distorted even in their middles (an atom's neighbours lie up to 0.17 Å from their places), so the two boundaries interact. ", "r²SCAN": 0.2}, {"member": "45.0°, Σ5 (210)[001] symmetric tilt boundary", "r²SCAN": 0.16}]}]}